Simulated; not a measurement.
{"material": "amorphous Si₆₇N₁₇H₁₆ at 2.361 g/cm³", "nominal_atomic_percent": {"H": 16.0, "N": 17.0, "Si": 67.0}, "how_its_cells_were_made": "Learned potentials (NEPs) cooled 6 melts of about 115 atoms (starting temperature 2900 to 3200 K) at 6.4 to 400 K/ps, at the stated density. Of several coolings of each, the amorphous one of lowest energy was annealed by the learned potential PET-MAD. The amorphous ones were 6 from NEP89. VASP, in r²SCAN+rVV10 without spin, then relaxed each glass's atoms at 0 K. Springs hindered gas molecules from forming while it was hot. The density is an input. So fast a quench leaves far more dangling bonds than a real film has, and the composition may really crystallise or unmix.", "cell": "Number 1 of 6. One cell's values scatter about the glass's.", "atoms_in_the_cell": {"H": 18, "N": 20, "Si": 77}, "structure": {"method": "A learned potential's quench, last relaxed in r²SCAN+rVV10 by our DFT code.", "cubic_cell_side_angstrom": 12.006, "positions_angstrom": {"H": [[0.32, 6.08, 6.6], [3.46, 7.42, 8.6], [11.26, 8.05, 8.71], [0.91, 10.27, 1.08], [1.93, 7.71, 7.37], [4.11, 7.2, 4.18], [9.34, 11.4, 4.33], [0.25, 8.81, 6.88], [1.48, 5.22, 9.76], [5.41, 3.23, 5.64], [6.14, 10.06, 10.88], [3.99, 8.23, 10.67], [5.13, 10.95, 6.48], [1.24, 8.79, 9.78], [4.86, 10.53, 2.66], [10.92, 11.75, 3.88], [5.45, 10.82, 8.5], [3.08, 5.92, 9.11]], "N": [[3.63, 10.04, 0.47], [11.65, 11.02, 9.14], [0.78, 10.2, 4.73], [8.12, 7.58, 3.39], [8.04, 8.09, 6.18], [5.49, 8.18, 2.0], [7.56, 10.21, 2.66], [7.33, 5.28, 6.85], [2.64, 9.14, 2.82], [3.83, 6.48, 8.69], [5.31, 7.15, 6.49], [10.56, 8.5, 4.88], [1.89, 9.55, 10.03], [2.0, 8.0, 0.39], [11.98, 8.22, 2.33], [2.93, 5.71, 6.12], [6.02, 8.99, 4.59], [1.3, 7.61, 4.76], [9.45, 5.92, 5.16], [3.44, 9.28, 5.5]], "Si": [[11.99, 3.49, 7.79], [1.57, 6.8, 6.25], [4.0, 3.36, 1.97], [1.36, 8.98, 1.66], [3.53, 1.05, 2.16], [6.89, 8.02, 9.12], [3.99, 2.7, 5.54], [6.81, 8.7, 3.07], [6.86, 1.1, 10.18], [11.77, 7.57, 3.93], [6.7, 10.12, 8.09], [9.31, 2.24, 3.58], [6.98, 4.64, 10.07], [6.99, 7.0, 7.01], [8.55, 4.77, 1.14], [10.57, 5.65, 3.83], [11.0, 1.49, 7.1], [0.92, 1.16, 5.82], [9.16, 3.67, 9.72], [8.51, 11.64, 8.01], [10.3, 5.0, 8.23], [8.7, 7.87, 10.57], [6.01, 1.94, 8.13], [11.58, 6.34, 11.58], [3.04, 2.52, 9.9], [11.22, 3.5, 3.67], [1.15, 3.75, 9.8], [2.09, 9.1, 4.45], [4.2, 3.48, 11.68], [0.16, 0.7, 0.03], [6.37, 2.91, 11.46], [0.75, 3.43, 5.52], [11.99, 3.0, 11.76], [7.47, 1.17, 6.55], [10.23, 4.42, 11.67], [5.29, 6.5, 9.96], [7.9, 11.09, 4.14], [2.7, 4.52, 4.81], [4.18, 9.39, 2.01], [10.72, 11.49, 10.61], [6.28, 11.38, 11.59], [6.54, 0.95, 4.42], [6.13, 4.36, 7.77], [8.07, 11.02, 1.19], [7.44, 6.25, 11.8], [4.35, 5.84, 7.06], [4.05, 11.73, 0.23], [0.72, 3.18, 1.98], [4.24, 0.65, 4.34], [8.96, 4.82, 6.37], [7.15, 9.59, 5.8], [3.79, 10.94, 5.89], [9.46, 0.98, 1.5], [5.61, 6.48, 1.41], [7.74, 2.6, 1.27], [11.53, 9.61, 5.86], [2.25, 4.85, 2.46], [9.27, 2.46, 5.9], [10.65, 6.95, 9.51], [2.9, 9.0, 11.32], [4.06, 5.76, 11.79], [1.85, 6.27, 0.41], [1.2, 0.85, 2.15], [5.47, 4.78, 3.22], [2.33, 12.0, 7.32], [9.05, 7.59, 4.92], [10.71, 7.96, 1.1], [1.4, 11.06, 9.31], [9.14, 6.69, 2.27], [7.09, 3.03, 3.4], [3.73, 1.85, 7.75], [9.58, 9.7, 11.86], [4.7, 8.1, 5.17], [0.39, 11.79, 4.07], [2.31, 0.55, 10.86], [10.76, 11.21, 7.59], [9.13, 1.15, 9.77]]}}, "density": {"method": "It's an input.", "g_per_cm3": 2.36}, "pressure": {"method": "The static pressure at that density, in r²SCAN+rVV10 by our DFT code.", "known_error": "It was within 1.5 GPa of VASP's in 19 films. It depends on the quench, and isn't a prediction of a deposited film's stress.", "gpa": 1.5}, "thermal_conductivity": {"method": "Calculated by the harmonic theory of Allen and Feldman, in r²SCAN+rVV10 without spin, by our plane-wave PAW DFT code. That relaxed the cell's atoms again at its volume, to 0.003 eV/Å, and found its force constants by perturbation theory, at 500 eV and the k-point (¼, ¼, ¼). They were interpolated to 4×4×4 wavevectors, with the long-ranged forces of the Born charges. A mode's diffusivity sums its couplings to the others by the heat flux, and we gave that sum's delta function a Gaussian's standard deviation of 1.2 meV, which is four spacings of the lower half of the modes. The modes have Bose–Einstein statistics, and the structure is frozen at every temperature. Anharmonicity, the long free paths of sound waves, any electrons' heat and a film's interfaces are left out.", "known_error": "It failed its check, and can read far too low. For 17 films of silicon nitride, silicon and carbon at room temperature, it gave a median 0.7 of the measured value, and 0.4 to 1.0 for eight in ten. It told them apart no better than one constant does. Hydrogenated silicon came out at a third of the measured value, and a bulk diamond-like carbon at under a tenth. Three carbon films read 0.8 to 1.5 at room temperature, and 0.4 to 0.9 at 100 K.", "cautions": ["Some of these results are doubtful; see the notes after them."], "at_300_k_w_per_m_k": 0.702, "along_x_y_and_z_at_300_k_w_per_m_k": [0.748, 0.607, 0.749], "by_temperature_w_per_m_k": {"100 K": 0.396, "150 K": 0.532, "200 K": 0.615, "250 K": 0.667, "300 K": 0.702, "400 K": 0.742, "500 K": 0.764, "600 K": 0.777}, "notes_on_the_results": {"cautions": ["In this cell, halving or doubling the Gaussian changes the value at 100 K by 14%."]}}, "dielectric_response": {"method": "Perturbation theory in r²SCAN+rVV10 by our DFT code, on a shifted 2×2×2 mesh, with the ions' part from the harmonic modes at Γ. One soft mode can dominate that part in a cell.", "known_error": "These weren't checked against measurements, and defect levels in a quenched cell's gap can inflate them. In 16 cells the electronic constant was a median 7% above that of a method in VASP, and the static one 11%.", "electronic_dielectric_constant": 12.2, "static_dielectric_constant": 15.3, "mean_born_charges_e": {"H": -0.51, "N": -3.19, "Si": 0.95}}, "run_times": ["r²SCAN+rVV10 relaxation, perturbation theory with a field and Allen–Feldman sums in our DFT code (115 atoms): 1,986 s on 16 vCPUs (AMD EPYC)."]}